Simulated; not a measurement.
{"formula": "Pt2Cu2P", "space_group": "Ccc2", "property": "relaxed structure and formation energy", "method": {"name": "r²SCAN", "program": "our DFT code", "known_error": "On compounds other than oxides and halides in our tests, it missed measured formation enthalpies by 0.06 eV per atom and volumes by 1.6% on average. Its competing phases and elements may have used any of our builds. Put on one zero, their energies agreed within 0.13 meV per atom in nine of ten, but about one magnetic run in fifty ended in another state."}, "notes": ["A learned potential took the relaxation's first steps, and DFT finished it. No distortion of lower symmetry was looked for, except any that an order of spins or orbitals brings, so the crystal may be unstable against one.", "The values with spin–orbit coupling rest on a further run, with no atom moved. All the others leave it out. In our tests on six compounds, our DFT code and VASP differed by 0.01 eV per atom on average in the coupling's effect on the formation energy.", "The hull is built from a list of measured and predicted phases of these elements, in the same method. Most of those were relaxed by a learned potential and then loosely by DFT, which in a few left the potential's cell as it was.", "In our tests the cohesive energies of 22 transition metals missed by 0.4 eV per atom on average, and a compound carries its elements' errors in proportion.", "The states at the Fermi level are averaged over about 0.1 eV.", "The formation energy is relative to fcc Pt, fcc Cu and black P (measured enthalpies usually start from red P or else from white P, which lies higher).", "Our list of phases has no other structure of this formula, so none was compared."], "structure": {"cell": {"a": 7.06, "b": 7.116, "c": 5.496}, "sites": [["Pt", "8d", 0.2069, 0.0503, 0], ["Cu", "8d", 0.0471, 0.3008, 0.3232], ["P", "4c", 0.25, 0.25, 0.6595]], "relaxed_in": "r²SCAN", "before_relaxation": {"source": "a calculated one from the Alexandria database", "space_group": "Ccc2", "cell": {"a": 7.131, "b": 7.157, "c": 5.545}, "sites": [["Pt", "8d", 0.2029, 0.0504, 0], ["Cu", "8d", 0.0468, 0.3055, 0.3214], ["P", "4c", 0.25, 0.25, 0.6599]]}}, "values": {"formation_energy_eV_per_atom": -0.265, "energy_above_hull_meV_per_atom": 97, "cohesive_energy_eV_per_atom": 4.77, "band_gap_eV": 0.0, "states_at_fermi_level_per_eV_per_atom": 0.33, "unenhanced_sommerfeld_coefficient_mJ_per_K2_per_mol_of_atoms": 0.77, "density_g_per_cm3": 13.19, "volume_Å3_per_atom": 13.81, "magnetic_order": "none", "formation_energy_with_spin_orbit_eV_per_atom": -0.24, "band_gap_with_spin_orbit_eV": 0.0, "states_at_fermi_level_with_spin_orbit_per_eV_per_atom": 0.34, "dimensions_of_bonding": 3, "is_polar": true, "nearest_neighbours_Å": {"Cu–P": 2.31, "Pt–P": 2.33}, "neighbours": {"Pt": "2 P at 2.33 and 2.37 Å (146° apart), 6 Cu at 2.67 to 2.91 Å and 4 Pt (2 at 2.84, 1 at 2.91 and 1 at 3.01 Å)", "Cu": "2 P at 2.31 and 2.37 Å (146° apart), 6 Pt at 2.67 to 2.91 Å and 4 Cu (2 at 2.83, 1 at 2.91 and 1 at 2.96 Å)", "P": "4 Cu (2 at 2.31 and 2 at 2.37 Å) and 4 Pt (2 at 2.33 and 2 at 2.37 Å) [PCu₄Pt₄ triangular dodecahedron]"}, "lowest_mixture_of_other_formulas": [{"formula": "PtCu", "space_group": "R-3m", "share_of_atoms": 0.5, "formation_energy_eV_per_atom": -0.184, "structure_is_from": "the Materials Project"}, {"formula": "PtP2", "space_group": "Pa-3", "share_of_atoms": 0.3, "formation_energy_eV_per_atom": -0.794, "structure_is_from": "the Materials Project"}, {"formula": "PtCu3", "space_group": "Pm-3m", "share_of_atoms": 0.2, "formation_energy_eV_per_atom": -0.158, "structure_is_from": "the Materials Project"}], "energy_above_that_mixture_meV_per_atom": 97}, "notes_on_the_results": {"notes": ["The relaxed crystal is itself among the listed phases, one built by analogy.", "No lower state came from starting with parallel spins."]}, "run_times": {"relaxation_and_ground_state": ["The learned potential PET-MAD, first guess at the structure, which DFT may not use (10 atoms): 16 s on 4 vCPUs (AMD EPYC).", "Our DFT code, r²SCAN single point, 5 runs (10 atoms): from 12 s (240 k-points, light settings) to 50 s (600 k-points) on 4 vCPUs (Intel Xeon), summing to 2.4 min.", "Our DFT code, r²SCAN relaxation, 2 runs (10 atoms): 10 s (288 k-points, 6 steps) and 19 s (600 k-points, 4 steps) on 16 vCPUs.", "Our DFT code, r²SCAN single point with band energies (10 atoms, 320 k-points, bands at 274 k-points): 13 s on 16 vCPUs (AMD EPYC).", "Our DFT code, r²SCAN single point with density of states (10 atoms, 128 k-points, 1,024-point k-mesh for the density of states): 19 s on 16 vCPUs (Intel Xeon).", "Our DFT code, r²SCAN+SOC single point with density of states (10 atoms, 128 k-points, 1,024-point k-mesh for the density of states): 59 s on 16 vCPUs (Intel Xeon).", "Together these used 43 vCPU-minutes."]}}